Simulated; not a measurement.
{"formula": "La(NO3)3", "space_group": "P2_1/c", "property": "spin–orbit splittings at the band edges", "method": {"name": "r²SCAN with spin–orbit coupling", "program": "dft", "known_error": "In our tests on 11 semiconductors with no atom heavier than tellurium, r²SCAN's split-off energies were typically 5% under the measured ones (in Carrier and Wei, arXiv:cond-mat/0403409), while its gaps are usually too narrow, and its spin splittings have had only one test against measurement (Sakano et al., arXiv:1205.3005)."}, "notes": ["The bands, and so the gap, were made self-consistent with spin–orbit coupling, with no atom moved.", "The crystal has an inversion, which with time reversal keeps every level twofold, so no band's spins are split.", "Coordinates of k are in the reciprocal axes of the conventional cell.", "The remaining notes are on the crystal's structure and ground state.", "The gap in r²SCAN+rVV10 is typically 20 to 30% too narrow, by our tests."], "values": {"r²SCAN_gap_without_the_coupling_eV": 3.84, "r²SCAN_gap_with_the_coupling_eV": 3.84, "valence_top_at": "near k = (0.25, 0, 0.17)", "conduction_bottom_at": "Γ", "valence_spin_splitting_meV": 0, "valence_spin_splitting_coefficient_α_eV_Å": 0, "conduction_spin_splitting_meV": 0, "conduction_spin_splitting_coefficient_α_eV_Å": 0}, "structure": {"cell": {"a": 10.994, "b": 6.404, "c": 10.081, "beta": 93.79}, "sites": [["La", "4e", 0.2396, 0.1698, 0.2095], ["N", "4e", -0.0017, 0.12, 0.6617], ["N", "4e", 0.2943, 0.7178, 0.1904], ["N", "4e", 0.3869, 0.2105, 0.9672], ["O", "4e", 0.0406, 0.2319, 0.5739], ["O", "4e", 0.0641, 0.083, 0.7666], ["O", "4e", 0.1063, 0.5479, 0.8539], ["O", "4e", 0.2247, 0.6949, 0.6034], ["O", "4e", 0.2689, 0.2134, 0.9555], ["O", "4e", 0.3173, 0.5281, 0.1822], ["O", "4e", 0.3412, 0.6763, 0.7845], ["O", "4e", 0.4363, 0.1545, 0.0751], ["O", "4e", 0.4427, 0.2345, 0.3713]], "relaxed_in": "r²SCAN+rVV10", "starting_structure": "a guess, made by putting other elements into another crystal's structure, and relaxing or resizing it with learned potentials"}, "ground_state": {"method": "r²SCAN+rVV10", "program": "dft", "energy_above_hull_meV_per_atom": 0, "magnetic_order": "none"}, "notes_on_the_results": {"notes": ["Without the coupling, neither edge is a threefold level that lies clear of the other bands, so no split-off energy is given."]}, "run_times": {"this_property": ["r²SCAN single point, 2 runs (52 atoms): 7 s (18 k-points) and 19 s (60 k-points) on 16 vCPUs (AMD EPYC).", "r²SCAN single point with band energies, 2 runs (52 atoms, 18 k-points): 13 s (bands at 15 k-points) and 24 s (bands at 45 k-points) on 16 vCPUs (AMD EPYC).", "r²SCAN+SOC single point with band energies (52 atoms, 18 k-points, with a search for the band edges over many further k-points): 38 s on 16 vCPUs (AMD EPYC).", "Together these used 27 vCPU-minutes."]}}